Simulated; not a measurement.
{"material": "monolayer SnO on Td-MoTe₂", "family": "contacts to monolayer semiconductors", "design": {"channel": "SnO", "contact": "Td-MoTe2", "face": null}, "system": "monolayer SnO on Td-MoTe₂", "channel": "SnO", "contact": "Td-MoTe₂", "contact_structure": "Td, of 1T′ sheets", "contact_face": "(001)", "method": "One unstrained sheet on a slab of the contact, relaxed in r²SCAN+rVV10 by our DFT code, with 0.1 eV of Gaussian smearing, from a structure that the learned potential PET-MAD had chosen and relaxed. The free sheet's HSE06 band edges, with spin–orbit shifts from r²SCAN in VASP, are placed by the electrostatic potential at the sheet's innermost atoms. The values are the cells' weighted mean.", "check_against_measurements": {"summary": "Against published spectra of 18 monolayers on clean conductors (such as those of Bruix et al.), hole barriers were 0.20 eV off (root mean square, and 0.64 at worst), and the change from one channel to another 0.13 eV off, while three monolayer transistors' electron barriers (Xing et al. and Liu et al.) were 0.16 to 0.63 eV under the calculated ones. The change from one contact to another is much less sure: in those spectra it was 0.23 eV off, no better than predicting no change (0.20), and in devices, mostly of thicker flakes that were calculated as one sheet, it was 0.34 eV off against 0.42, a gain that rests on one laboratory's series, with only 5 of 14 large calculated changes measured at half their size or more. One more measured contact gave no result, as its relaxation didn't settle. A later comparison, with one spectrum each of MoSSe, WSSe, PtTe₂, phosphorene, arsenene and PbI₂ (such as that of Sakano et al.), was worse: their hole barriers were 0.38 eV off (0.73 for phosphorene), and a change of channel 0.41 eV, against 0.73 for predicting none. Beyond those, only the dichalcogenides of Mo and W, PtSe₂, InSe and GaSe were compared. The other properties, the metallic compounds and most of the other contacts weren't.", "properties": {"electron barrier": {"bar": "missed, with an error of 0.23 eV in a change of contact in spectra, against 0.20 for predicting no change, though it met the bar in devices and, over all the spectra, for a change of channel", "least_change_taken_as_resolved": "0.45 eV"}, "hole barrier": {"bar": "missed, with an error of 0.23 eV in a change of contact in spectra, against 0.20 for predicting no change, though it met the bar in devices and, over all the spectra, for a change of channel", "least_change_taken_as_resolved": "0.45 eV"}}, "failed": {"a barrier's change between two contacts, against spectra": "an error in a change of 0.23 eV, against a bar of 0.40 and 0.20 for predicting no change, though it beat that against devices"}}, "limits": "This is an ideal, clean and static contact to an undoped sheet, unlike a metal that is evaporated straight onto one. The free sheet's edges are moved rigidly, which leaves out the contact's screening of the gap and the mixing of their states. Barriers read from transistors can be far lower. Only pure Fe, Co and Ni have spin, and no charge density wave is looked for, though a contact's free top layer can relax into one. The sheet can shift one thin slab's work function by up to about 0.3 eV.", "definitions": "The electron barrier is the sheet's conduction edge less the Fermi level, and the hole barrier the Fermi level less its valence edge. The spacing is between the two facing planes of atoms. The work of separation parts the two without letting either relax.", "free_sheet": {"structure": "litharge type", "lattice_A": [3.755, 3.755], "ionisation_energy_eV": 6.131, "electron_affinity_eV": 2.143}, "values": {"electron_barrier_eV": 2.424, "hole_barrier_eV": 1.564, "work_function_of_slab_underside_eV": 4.649, "vacuum_level_change_on_adding_sheet_eV": -0.051, "rigid_work_of_separation_J_per_m2": 0.206, "spacing_between_outer_planes_A": 3.735}, "cells": [{"contact_thickness": "2 layers", "contact_strains": [0.0346, -0.03], "area_A2": 155.09, "weight": 1, "values": {"electron_barrier_eV": 2.424, "hole_barrier_eV": 1.564, "work_function_of_slab_underside_eV": 4.649, "vacuum_level_change_on_adding_sheet_eV": -0.051, "rigid_work_of_separation_J_per_m2": 0.206, "spacing_between_outer_planes_A": 3.735}, "largest_force_eV_per_A": 0.013, "structure_from_learned_potential": {"cell_A": [[3.755, 11.265, 0.0], [-11.265, 7.51, 0.0], [0.0, 0.0, 31.433]], "symbols": ["Sn", "Sn", "O", "O", "Sn", "Sn", "O", "O", "Sn", "Sn", "O", "O", "Sn", "Sn", "O", "O", "Sn", "Sn", "O", "O", "Sn", "Sn", "O", "O", "Sn", "Sn", "O", "O", "Sn", "Sn", "O", "O", "Sn", "Sn", "O", "O", "Sn", "Sn", "O", "O", "Sn", "Sn", "O", "O", "Te", "Te", "Te", "Te", "Te", "Te", "Te", "Te", "Te", "Te", "Te", "Te", "Te", "Te", "Mo", "Mo", "Mo", "Mo", "Mo", "Mo", "Mo", "Mo", "Mo", "Mo", "Mo", "Mo", "Mo", "Mo", "Te", "Te", "Te", "Te", "Te", "Te", "Te", "Te", "Te", "Te", "Te", "Te", "Te", "Te", "Te", "Te", "Te", "Te", "Te", "Te", "Te", "Te", "Te", "Te", "Te", "Te", "Te", "Te", "Mo", "Mo", "Mo", "Mo", "Mo", "Mo", "Mo", "Mo", "Mo", "Mo", "Mo", "Mo", "Mo", "Mo", "Te", "Te", "Te", "Te", "Te", "Te", "Te", "Te", "Te", "Te", "Te", "Te", "Te", "Te"], "positions_A": [[-16.037, 20.641, 24.336], [-14.167, 22.563, 22.002], [-16.043, 22.531, 23.192], [-14.178, 20.654, 23.129], [-16.041, 24.374, 24.419], [-14.194, 26.29, 22.06], [-16.039, 26.274, 23.3], [-14.163, 24.405, 23.238], [-16.055, 28.174, 24.433], [-14.214, 30.026, 22.032], [-16.068, 30.046, 23.246], [-14.187, 28.171, 23.25], [-12.299, 16.906, 24.267], [-10.391, 18.778, 21.934], [-12.299, 18.777, 23.08], [-10.424, 16.894, 23.095], [-12.299, 20.621, 24.304], [-10.401, 22.509, 21.979], [-12.282, 22.518, 23.166], [-10.41, 20.636, 23.16], [-12.265, 24.392, 24.358], [-10.459, 26.284, 21.956], [-12.298, 26.291, 23.207], [-10.424, 24.404, 23.133], [-12.267, 28.181, 24.353], [-10.444, 30.052, 21.925], [-12.308, 30.044, 23.15], [-10.43, 28.178, 23.118], [-8.554, 13.168, 24.368], [-6.656, 15.03, 22.015], [-8.555, 15.024, 23.162], [-6.672, 13.15, 23.192], [-8.579, 16.892, 24.338], [-6.615, 18.764, 22.063], [-8.535, 18.766, 23.165], [-6.658, 16.885, 23.245], [-8.555, 20.637, 24.359], [-6.655, 22.51, 22.019], [-8.542, 22.522, 23.192], [-6.654, 20.645, 23.231], [-8.556, 24.427, 24.323], [-6.662, 26.256, 21.949], [-8.561, 26.287, 23.105], [-6.673, 24.413, 23.18], [-3.029, 13.811, 18.304], [1.257, 9.018, 18.314], [-5.687, 11.686, 18.313], [-1.396, 6.851, 18.325], [-8.389, 9.538, 18.365], [-4.122, 4.73, 18.337], [0.17, -0.109, 18.3], [0.436, 12.504, 17.736], [-6.538, 15.185, 17.718], [-2.242, 10.353, 17.726], [2.053, 5.526, 17.765], [-4.924, 8.199, 17.761], [-0.64, 3.369, 17.757], [-7.608, 6.057, 17.754], [-1.249, 14.366, 16.367], [3.026, 9.528, 16.35], [-3.937, 12.208, 16.346], [0.366, 7.386, 16.368], [-6.627, 10.054, 16.388], [-2.338, 5.229, 16.384], [-9.292, 7.93, 16.383], [-4.166, 15.018, 16.176], [0.132, 10.196, 16.169], [-6.846, 12.867, 16.183], [-2.559, 8.033, 16.192], [-9.529, 10.721, 16.208], [-5.243, 5.898, 16.185], [-0.956, 1.07, 16.169], [-1.562, 12.05, 14.807], [-8.54, 14.72, 14.809], [-4.254, 9.887, 14.822], [0.046, 5.064, 14.838], [-6.93, 7.755, 14.825], [-2.642, 2.934, 14.812], [-5.854, 16.886, 14.817], [-6.146, 4.28, 14.223], [1.9, 10.718, 14.206], [-5.084, 13.404, 14.217], [-0.786, 8.564, 14.228], [-7.756, 11.242, 14.242], [-3.46, 6.416, 14.232], [-10.429, 9.108, 14.236], [-0.633, 13.62, 11.101], [-7.606, 16.302, 11.101], [-3.315, 11.474, 11.101], [0.976, 6.646, 11.101], [-5.997, 9.328, 11.101], [-1.706, 4.501, 11.101], [-8.679, 7.183, 11.101], [-4.099, 14.937, 10.508], [0.192, 10.109, 10.508], [-6.781, 12.792, 10.508], [-2.49, 7.964, 10.508], [-9.463, 10.646, 10.508], [-5.172, 5.818, 10.508], [-0.88, 0.99, 10.508], [-2.413, 13.041, 9.137], [1.878, 8.213, 9.137], [-5.095, 10.895, 9.137], [-0.804, 6.067, 9.137], [-7.777, 8.75, 9.137], [-3.486, 3.922, 9.137], [-6.704, 17.868, 9.137], [0.472, 12.377, 8.96], [-6.502, 15.059, 8.96], [-2.21, 10.231, 8.96], [-9.184, 12.913, 8.96], [-4.892, 8.085, 8.96], [-0.601, 3.258, 8.96], [-7.574, 5.94, 8.96], [-5.89, 4.045, 7.564], [2.156, 10.482, 7.564], [-4.817, 13.164, 7.564], [-0.526, 8.336, 7.564], [-7.499, 11.018, 7.564], [-3.208, 6.19, 7.564], [-10.181, 8.872, 7.564], [-1.302, 11.791, 7.0], [-8.276, 14.473, 7.0], [-3.984, 9.645, 7.0], [0.307, 4.818, 7.0], [-6.666, 7.5, 7.0], [-2.375, 2.672, 7.0], [-5.594, 16.619, 7.0]]}, "structure_after_dft": {"cell_A": [[3.755, 11.265, 0.0], [-11.265, 7.51, 0.0], [0.0, 0.0, 31.433]], "symbols": ["Sn", "Sn", "O", "O", "Sn", "Sn", "O", "O", "Sn", "Sn", "O", "O", "Sn", "Sn", "O", "O", "Sn", "Sn", "O", "O", "Sn", "Sn", "O", "O", "Sn", "Sn", "O", "O", "Sn", "Sn", "O", "O", "Sn", "Sn", "O", "O", "Sn", "Sn", "O", "O", "Sn", "Sn", "O", "O", "Te", "Te", "Te", "Te", "Te", "Te", "Te", "Te", "Te", "Te", "Te", "Te", "Te", "Te", "Mo", "Mo", "Mo", "Mo", "Mo", "Mo", "Mo", "Mo", "Mo", "Mo", "Mo", "Mo", "Mo", "Mo", "Te", "Te", "Te", "Te", "Te", "Te", "Te", "Te", "Te", "Te", "Te", "Te", "Te", "Te", "Te", "Te", "Te", "Te", "Te", "Te", "Te", "Te", "Te", "Te", "Te", "Te", "Te", "Te", "Mo", "Mo", "Mo", "Mo", "Mo", "Mo", "Mo", "Mo", "Mo", "Mo", "Mo", "Mo", "Mo", "Mo", "Te", "Te", "Te", "Te", "Te", "Te", "Te", "Te", "Te", "Te", "Te", "Te", "Te", "Te"], "positions_A": [[-16.046, 20.65, 24.32], [-14.159, 22.561, 21.999], [-16.041, 22.528, 23.156], [-14.183, 20.65, 23.116], [-16.04, 24.355, 24.408], [-14.188, 26.274, 22.056], [-16.027, 26.254, 23.296], [-14.15, 24.388, 23.231], [-16.041, 28.161, 24.436], [-14.236, 30.034, 22.037], [-16.068, 30.05, 23.265], [-14.191, 28.16, 23.221], [-12.313, 16.929, 24.254], [-10.382, 18.775, 21.929], [-12.307, 18.78, 23.031], [-10.43, 16.904, 23.096], [-12.301, 20.608, 24.286], [-10.385, 22.5, 21.988], [-12.268, 22.504, 23.159], [-10.4, 20.617, 23.15], [-12.258, 24.382, 24.354], [-10.46, 26.284, 21.961], [-12.293, 26.283, 23.199], [-10.414, 24.395, 23.127], [-12.277, 28.186, 24.335], [-10.462, 30.059, 21.913], [-12.327, 30.053, 23.135], [-10.445, 28.19, 23.093], [-8.561, 13.184, 24.366], [-6.667, 15.033, 21.999], [-8.57, 15.029, 23.138], [-6.686, 13.166, 23.18], [-8.58, 16.888, 24.331], [-6.604, 18.761, 22.076], [-8.522, 18.759, 23.162], [-6.658, 16.872, 23.233], [-8.553, 20.622, 24.365], [-6.652, 22.503, 22.04], [-8.534, 22.507, 23.202], [-6.638, 20.634, 23.245], [-8.56, 24.426, 24.329], [-6.682, 26.26, 21.96], [-8.572, 26.298, 23.121], [-6.684, 24.413, 23.174], [-3.038, 13.777, 18.243], [1.262, 8.982, 18.247], [-5.693, 11.659, 18.256], [-1.406, 6.812, 18.276], [-8.41, 9.502, 18.293], [-4.139, 4.694, 18.268], [0.154, -0.153, 18.245], [0.377, 12.491, 17.686], [-6.59, 15.173, 17.675], [-2.289, 10.34, 17.694], [2.0, 5.516, 17.718], [-4.982, 8.19, 17.718], [-0.701, 3.353, 17.713], [-7.673, 6.037, 17.708], [-1.28, 14.356, 16.3], [3.012, 9.524, 16.278], [-3.955, 12.198, 16.28], [0.336, 7.375, 16.31], [-6.65, 10.056, 16.331], [-2.357, 5.229, 16.325], [-9.329, 7.914, 16.319], [-4.204, 15.011, 16.126], [0.091, 10.19, 16.127], [-6.882, 12.866, 16.139], [-2.598, 8.031, 16.157], [-9.576, 10.72, 16.165], [-5.29, 5.897, 16.142], [-0.996, 1.065, 16.124], [-1.574, 12.05, 14.747], [-8.554, 14.72, 14.755], [-4.265, 9.887, 14.768], [0.031, 5.068, 14.779], [-6.946, 7.763, 14.775], [-2.653, 2.94, 14.759], [-5.864, 16.884, 14.752], [-6.206, 4.31, 14.173], [1.836, 10.745, 14.159], [-5.141, 13.423, 14.168], [-0.849, 8.588, 14.187], [-7.82, 11.266, 14.2], [-3.522, 6.444, 14.194], [-10.49, 9.136, 14.189], [-0.633, 13.62, 11.157], [-7.606, 16.302, 11.157], [-3.315, 11.474, 11.157], [0.976, 6.646, 11.157], [-5.997, 9.328, 11.157], [-1.706, 4.501, 11.157], [-8.679, 7.183, 11.157], [-4.099, 14.937, 10.561], [0.192, 10.109, 10.561], [-6.781, 12.792, 10.561], [-2.49, 7.964, 10.561], [-9.463, 10.646, 10.561], [-5.172, 5.818, 10.561], [-0.88, 0.99, 10.561], [-2.413, 13.041, 9.197], [1.878, 8.213, 9.197], [-5.095, 10.895, 9.197], [-0.804, 6.067, 9.197], [-7.777, 8.75, 9.197], [-3.486, 3.922, 9.197], [-6.704, 17.868, 9.197], [0.472, 12.377, 9.013], [-6.502, 15.059, 9.013], [-2.21, 10.231, 9.013], [-9.184, 12.913, 9.013], [-4.892, 8.085, 9.013], [-0.601, 3.258, 9.013], [-7.574, 5.94, 9.013], [-5.89, 4.045, 7.635], [2.156, 10.482, 7.635], [-4.817, 13.164, 7.635], [-0.526, 8.336, 7.635], [-7.499, 11.018, 7.635], [-3.208, 6.19, 7.635], [-10.181, 8.872, 7.635], [-1.302, 11.791, 7.056], [-8.276, 14.473, 7.056], [-3.984, 9.645, 7.056], [0.307, 4.818, 7.056], [-6.666, 7.5, 7.056], [-2.375, 2.672, 7.056], [-5.594, 16.619, 7.056]]}}], "run_times": ["starting structure from the learned potential PET-MAD (128 atoms): 60 s on 16 vCPUs (AMD EPYC).", "r²SCAN+rVV10 relaxation in our DFT code (128 atoms): 916 s on 60 vCPUs (AMD EPYC).", "r²SCAN+rVV10 single point in our DFT code (128 atoms): 189 s on 60 vCPUs (Intel Xeon).", "r²SCAN+rVV10 single points on the whole and its two parts in our DFT code (128 atoms): 167 s on 60 vCPUs (AMD EPYC)."]}